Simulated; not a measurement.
{"molecule": "OsO2F", "what": "The cross section and rate for the ionisation of fluorodioxoosmium by electrons, with its polarisability, in the gas", "formula": "FO2Os", "about": "Each species is calculated as one molecule in vacuum, in its lowest form found. Molecules are chosen to fill series, and some have never been made.", "series": ["The ions of MO2F, in the gas", "The ions of OsOₙF, in the gas", "The ions of OsO2Fₙ, in the gas"], "method": {"structure": "The lowest form found of the neutral, a doublet, from starts that the learned potential OrbMol-v2 proposed. It was relaxed in ωB97X-D3(BJ), in PySCF.", "cross_section": "The binary-encounter-Bethe (BEB) model of Kim and Rudd (Phys. Rev. A 50, 3954), a formula with no fitted constant, on the binding and kinetic energies of Hartree–Fock orbitals from PySCF 2.15.1. Those are in def2-TZVP. The level with the largest share (89%) of the orbital that ωB97X-D3(BJ)'s ion lacks is moved to ωB97M-V's vertical ionisation energy, as is any that lies above that, and the others keep Hartree–Fock's energies, which are often too deep. The rates depend strongly on those levels, so they're rougher than the peak. It's the total over all the ions that a collision gives, but leaves out excitation followed by autoionisation. Orbitals of like energies are listed together. Atoms beyond Ne have that basis uncontracted, and SBKJC core potentials, after Huo and Kim (Chem. Phys. Lett. 319, 576). Ionisation from those cores is left out.", "on_G₀W₀'s_levels": "The same sum, on ωB97X-D3(BJ)'s orbitals in that basis, with their binding energies from PySCF's G₀W₀ (density-fitted, by analytic continuation), and with no level moved. Each estimates a band of the photoelectron spectrum, without spin–orbit coupling, though beyond about 20 eV a real band often breaks up into satellites. Levels that DFT puts deeper than 40 eV only keep DFT's energies, and are marked so. A level's make-up is Löwdin's, in the free atoms' orbitals. Each spin has levels of its own, which only roughly stand for the ion's multiplets.", "dipole_and_polarisability": "ωB97M-V without its VV10 term, in PySCF, with all electrons in x2c-TZVPPall and diffuse functions. The polarisability is the electronic part alone, from the dipole in small static fields."}, "checks_against_measurements": ["On 1 measured peak cross section of a transition metal's compound, BEB on Hartree–Fock's levels is off by 0.30 Å² (2.0%), but that is too few to judge. BEB on G₀W₀'s levels is off by 9.7%.", "The rates, and the cross sections away from the peak, aren't checked.", "On 23 measured first photoelectron bands of transition metals' compounds (mostly closed shells), G₀W₀ is off by a mean of 0.25 eV (2.6%) and at most 0.7 eV, which passes the limit of 5% that was set beforehand. Their deeper levels aren't checked.", "On 16 measured polarisabilities (of hydrides, halides, three metallocenes and OsO4), ωB97M-V is off by a mean of 0.31 Å³ (3.6%), which passes the limit of 6% that was set beforehand, as do its trends. It had no case like this one, so this counts as unchecked."], "doubts": ["Some of these results are doubtful; see the notes after them."], "vertical_ionisation_energy_eV": {"ωB97M-V": 10.6, "PBE0-D3(BJ)": 10.54, "r²SCAN-D4": 10.3, "B2GP-PLYP-D3(BJ)": 10.29, "CCSD(T)": 10.32}, "Hartree–Fock_orbitals_[binding_eV,kinetic_eV,electrons]": [[12.4, 49.6, 1], [12.7, 49.4, 1], [12.9, 70.8, 1, "moved to the ionisation energy"], [13.8, 52.8, 1], [14.9, 64.4, 2], [15.7, 63.7, 2], [16.5, 50.7, 1], [17.1, 65.7, 1], [17.4, 77.0, 2], [17.8, 55.5, 1], [18.3, 78.0, 1], [19.0, 65.6, 2], [19.7, 68.7, 2], [20.2, 73.3, 3], [35.3, 83.1, 1], [36.2, 81.8, 2], [37.2, 80.6, 1], [43.4, 105.7, 2], [66.3, 57.0, 2], [68.3, 56.3, 4], [112.8, 42.9, 2], [562.2, 794.7, 4], [716.3, 1013.5, 2]], "BEB_cross_section_Å²": {"12 eV": 0.0474, "15 eV": 0.326, "20 eV": 1.36, "30 eV": 3.69, "50 eV": 6.05, "70 eV": 6.95, "100 eV": 7.32, "200 eV": 6.53, "500 eV": 4.23, "1000 eV": 2.67}, "its_peak": {"eV": 104, "Å²": 7.32}, "BEB_rate_coefficient_for_Maxwellian_electrons_m³_per_s": {"kT = 2 eV": {"value": 5.2e-17, "with_the_methods'_highest_and_lowest_ionisation_energies": [5.2e-17, 5.8e-17]}, "kT = 3 eV": {"value": 5.9e-16, "with_the_methods'_highest_and_lowest_ionisation_energies": [5.9e-16, 6.2e-16]}, "kT = 5 eV": {"value": 5.2e-15, "with_the_methods'_highest_and_lowest_ionisation_energies": [5.2e-15, 5.3e-15]}, "kT = 10 eV": {"value": 3.5e-14, "with_the_methods'_highest_and_lowest_ionisation_energies": [3.5e-14, 3.6e-14]}}, "on_G₀W₀'s_levels": {"G₀W₀_levels_[binding_eV,kinetic_eV,electrons,make-up]": [[10.4, 72.3, 1, "52% Os 5d, 35% O 2p"], [10.6, 46.3, 1, "61% Os 5d, 24% Os 6s"], [11.0, 46.6, 1, "60% Os 5d, 24% Os 6s"], [13.2, 67.0, 2, "98% O 2p"], [13.9, 64.3, 2, "74% O 2p"], [14.1, 67.2, 1, "73% O 2p"], [14.5, 65.9, 1, "59% O 2p, 23% F 2p"], [15.2, 82.1, 2, "68% F 2p, 26% O 2p"], [15.5, 54.2, 1, "55% O 2p, 45% Os 5d"], [15.9, 55.3, 1, "58% O 2p, 41% Os 5d"], [15.9, 74.4, 1, "77% F 2p"], [16.5, 69.7, 2, "50% O 2p, 22% F 2p"], [16.8, 71.7, 1, "66% F 2p, 29% Os 5d"], [17.2, 65.2, 2, "33% O 2p, 31% Os 5d"], [17.9, 70.4, 2, "47% F 2p, 30% Os 5d"], [30.1, 85.2, 2, "85% O 2s"], [31.0, 81.2, 2, "78% O 2s"], [37.1, 106.8, 2, "92% F 2s"], [59.6, 57.1, 3, "99% Os 5p", "DFT's"], [61.1, 56.2, 3, "96% Os 5p", "DFT's"], [101.0, 43.6, 2, "98% Os 5s", "DFT's"], [525.5, 793.9, 4, "100% O 1s", "DFT's"], [674.8, 1012.9, 2, "100% F 1s", "DFT's"]], "BEB_cross_section_Å²": {"12 eV": 0.159, "15 eV": 0.672, "20 eV": 2.31, "30 eV": 5.01, "50 eV": 7.64, "70 eV": 8.56, "100 eV": 8.84, "200 eV": 7.73, "500 eV": 4.92, "1000 eV": 3.08}, "its_peak": {"eV": 96, "Å²": 8.85}, "BEB_rate_coefficient_for_Maxwellian_electrons_m³_per_s": {"kT = 2 eV": 1.1e-16, "kT = 3 eV": 1.1e-15, "kT = 5 eV": 8.2e-15, "kT = 10 eV": 4.9e-14}, "agreement": "Its first level, at 10.40 eV, is 3% below ωB97M-V's vertical ionisation energy without its spin–orbit shift. Its peak is 21% above that on Hartree–Fock's levels, and its rate at kT = 3 eV is 81% above theirs."}, "in_ωB97M-V": {"dipole_moment_D": 0.24, "mean_polarisability_Å³": 6.25}, "atoms_in_ωB97X-D3(BJ)_Å": "Os 0.000 0.000 0.000; O 0.301 0.993 -1.306; O 1.141 -0.319 1.174; F -1.673 -0.782 0.154", "notes_on_the_results": {"doubts": ["In ωB97M-V, OsO2F⁺ at the neutral's structure is a mixture of spins (⟨S²⟩ is 0.19, against 0.00 for a pure singlet), and no energy is corrected for that."]}, "run_times": ["ωB97X-D3(BJ) relaxations of a neutral species, with its vibrations, and its single points in four functionals and with spin–orbit coupling, and its ions at that structure, its Hartree–Fock orbitals and its dipole in small fields, in PySCF (4 atoms): 887 s on 4 vCPUs (AMD EPYC).", "ωB97X-D3(BJ) single points of a neutral and its cation, with the neutral's Hartree–Fock orbitals and G0W0 levels, in PySCF (4 atoms): 52 s on 4 vCPUs (AMD EPYC)."]}